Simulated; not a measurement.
{"material": "amorphous Al₄₇Si₂₁Hf₁₉Ti₁₃ oxide", "nominal_atomic_percent": {"Al": 17.0, "Hf": 6.87, "O": 63.83, "Si": 7.59, "Ti": 4.7}, "how_its_cells_were_made": "The learned potential PET-MAD-S 1.6 cooled 6 melts of about 100 atoms (starting temperature 3200 to 3900 K) at 70 to 87 K/ps, with its pressure corrected to DFT's, to 45% of their starting temperature, and then to 300 K in a few ps. VASP, in r²SCAN+rVV10 without spin, then relaxed each glass's atoms and volume at 0 K. Springs kept the hot anions from pairing. So fast a quench leaves more disorder than a real glass has, and the composition may really crystallise or unmix.", "cell": "Number 4 of 6. One cell's values scatter about the glass's.", "atoms_in_the_cell": {"Al": 18, "Hf": 7, "O": 65, "Si": 7, "Ti": 5}, "structure": {"method": "A learned potential's quench, last relaxed in r²SCAN+rVV10 by our DFT code.", "cubic_cell_side_angstrom": 10.725, "positions_angstrom": {"Al": [[6.48, 1.65, 8.82], [10.01, 9.4, 5.87], [3.85, 10.5, 7.23], [7.77, 8.11, 6.45], [4.31, 9.96, 4.04], [1.83, 8.37, 5.21], [0.2, 5.04, 0.55], [9.54, 1.01, 7.81], [4.19, 7.61, 8.89], [2.18, 7.85, 2.58], [6.95, 8.46, 3.04], [5.84, 9.74, 8.8], [6.55, 2.98, 4.71], [6.11, 5.64, 4.81], [2.0, 5.68, 8.69], [5.3, 3.24, 1.99], [9.4, 9.88, 2.06], [9.78, 7.07, 3.69]], "Hf": [[0.26, 3.73, 6.17], [1.53, 0.96, 5.66], [6.65, 0.18, 6.07], [6.02, 0.4, 1.25], [5.82, 4.31, 10.11], [1.28, 9.13, 8.37], [4.0, 3.08, 6.87]], "O": [[4.59, 5.07, 5.58], [10.21, 5.38, 5.32], [1.4, 10.53, 9.77], [7.81, 1.61, 4.71], [7.99, 0.24, 2.13], [3.26, 4.97, 7.67], [0.53, 10.08, 4.86], [7.46, 2.99, 9.59], [10.59, 1.82, 6.63], [3.11, 8.65, 3.9], [9.66, 4.44, 10.25], [10.57, 0.44, 2.17], [6.13, 4.31, 3.49], [1.86, 5.13, 10.4], [2.13, 3.28, 6.02], [4.27, 0.09, 2.28], [3.0, 1.33, 7.15], [6.49, 8.85, 1.33], [10.26, 10.15, 7.54], [2.92, 0.67, 4.18], [4.01, 9.43, 8.67], [4.62, 7.16, 7.27], [5.38, 2.17, 5.7], [5.31, 2.06, 0.54], [5.8, 8.15, 9.68], [2.04, 9.16, 1.42], [5.43, 0.54, 7.83], [2.5, 6.77, 5.72], [6.86, 6.71, 5.98], [8.29, 9.78, 5.65], [0.78, 7.58, 3.65], [0.64, 5.23, 7.66], [1.98, 1.4, 1.69], [8.9, 5.76, 2.82], [9.32, 7.7, 5.32], [7.78, 1.19, 7.56], [4.2, 6.12, 9.98], [5.14, 3.02, 8.61], [8.76, 8.48, 2.91], [2.37, 7.41, 8.76], [0.59, 2.43, 4.29], [6.79, 9.2, 7.42], [10.55, 6.73, 0.81], [6.1, 9.76, 3.8], [8.72, 6.88, 7.57], [7.15, 4.3, 5.71], [0.61, 3.94, 1.82], [4.28, 4.38, 0.91], [6.62, 5.4, 8.63], [0.56, 8.11, 6.56], [9.84, 1.96, 9.24], [6.54, 0.15, 10.01], [6.84, 3.96, 1.17], [6.41, 1.93, 2.79], [10.18, 9.33, 0.6], [10.63, 7.89, 9.15], [2.9, 6.53, 1.72], [6.43, 6.79, 3.39], [2.3, 9.75, 6.59], [8.33, 7.87, 10.38], [9.08, 2.63, 2.61], [9.03, 4.03, 7.7], [4.73, 10.17, 5.74], [3.92, 2.74, 2.95], [6.58, 6.28, 0.67]], "Si": [[9.04, 3.36, 9.25], [9.94, 7.87, 10.58], [6.81, 7.78, 0.13], [3.28, 5.59, 0.51], [7.99, 1.59, 3.08], [3.24, 1.34, 2.71], [3.72, 6.11, 6.49]], "Ti": [[0.23, 2.37, 2.55], [7.26, 5.41, 2.23], [7.64, 5.31, 7.22], [1.16, 10.52, 0.83], [10.33, 6.57, 6.74]]}}, "density": {"method": "The volume that VASP's r²SCAN+rVV10 gave after the learned potential's quench.", "known_error": "It was 4% from the measured density (root mean square) in 45 oxide glasses and dense films.", "g_per_cm3": 4.32}, "thermal_conductivity": {"method": "Calculated by the harmonic theory of Allen and Feldman, in r²SCAN+rVV10 without spin, by our plane-wave PAW DFT code. That relaxed the cell's atoms again at its volume, to 0.003 eV/Å, and found its force constants by perturbation theory, at 500 eV and Γ. They were interpolated to 4×4×4 wavevectors, with the long-ranged forces of the Born charges. A mode's diffusivity sums its couplings to the others by the heat flux, and we gave that sum's delta function a Gaussian's standard deviation of 1.4 meV, which is four spacings of the lower half of the modes. The modes have Bose–Einstein statistics, and the structure is frozen at every temperature. Anharmonicity, the long free paths of sound waves, any electrons' heat and a film's interfaces are left out.", "known_error": "It usually reads low, and it failed its check on films. For about 55 bulk oxide glasses at room temperature, it gave a median 0.8 of the measured value, and 0.65 to 1.1 for eight in ten. About a quarter of those were measured as diffusivities, which we multiplied by our own heat capacities. For 19 oxide and nitride films the median was 0.8 too, but that range was 0.5 to 1.6, and it predicted the changes between one laboratory's films no better than assuming none. In–Zn and In–Ga–Zn oxides read 0.45 to 0.75, and no oxide of Hf or Zr could be checked. Other temperatures are nearly unchecked, and the cold values can be much lower still, as Si₃N₄'s was at 100 K.", "at_300_k_w_per_m_k": 0.936, "along_x_y_and_z_at_300_k_w_per_m_k": [0.958, 0.989, 0.862], "by_temperature_w_per_m_k": {"100 K": 0.394, "150 K": 0.589, "200 K": 0.74, "250 K": 0.853, "300 K": 0.936, "400 K": 1.05, "500 K": 1.11, "600 K": 1.15}}, "dielectric_response": {"method": "Perturbation theory in r²SCAN+rVV10 by our DFT code, on a shifted 2×2×2 mesh, with the ions' part from the harmonic modes at Γ. One soft mode can dominate that part in a cell.", "known_error": "These weren't themselves checked against measurements. In 356 oxide cells both constants were a median 2% above those of a method in VASP, whose static constant erred by about 25% against measured oxides. That one was 1.6 to 1.8 times too high for five of nine films with much La or Zr, and only 0.4 to 0.6 of the four highest measured constants, those of Nb₂O₅, SrTa₂O₆, LaLuO₃ and a bismuth borate.", "electronic_dielectric_constant": 3.2, "static_dielectric_constant": 11.4, "mean_born_charges_e": {"Al": 2.91, "Hf": 4.8, "O": -1.98, "Si": 3.23, "Ti": 3.99}}, "run_times": ["r²SCAN+rVV10 relaxation, perturbation theory with a field and Allen–Feldman sums in our DFT code (102 atoms): 503 s on 16 vCPUs (AMD EPYC)."]}